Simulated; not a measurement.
{"formula": "RbTlI2", "space_group": "R-3m", "property": "band gap", "method": {"name": "HSE06, without phonons or spin–orbit coupling, but for the values that name the coupling", "program": "dft", "known_error": "In our tests on ten halides of Tl or Pb, HSE06 without spin–orbit coupling missed the measured gap by 0.3 eV on average, either way."}, "notes": ["The change that spin–orbit coupling makes to the gap is from HSE06 made self-consistent with it.", "In our tests on five halides of Tl or Pb, HSE06's gap with the coupling was 0.4 to 1.0 eV narrower than the measured one.", "Coordinates of k are in the reciprocal axes of the conventional cell."], "structure": {"cell": {"a": 5.037, "c": 24.784}, "sites": [["Rb", "3a", 0, 0, 0], ["Tl", "3b", 0, 0, 0.5], ["I", "6c", 0, 0, 0.2462]], "relaxed_in": "r²SCAN+rVV10", "starting_structure": "a calculated one from the Alexandria database"}, "values": {"band_gap_eV": 3.83, "gap_type": "direct", "valence_top_at": "zone-boundary point k = (0, 0, 1.5)", "conduction_bottom_at": "zone-boundary point k = (0, 0, 1.5)", "least_direct_gap_eV": 3.83, "band_gap_with_spin_orbit_eV": 3.44, "least_direct_gap_with_spin_orbit_eV": 3.44}, "ground_state": {"method": "r²SCAN+rVV10", "program": "dft", "energy_above_hull_meV_per_atom": 18, "band_gap_eV": 3.41, "band_gap_with_spin_orbit_eV": 3.02, "magnetic_order": "none"}, "run_times": {"this_property": ["HSE06 single point with band energies, 2 runs (4 atoms): 12 s (25 k-points, bands at 1 k-point) and 14 s (32 k-points, bands at 2 k-points) on 16 vCPUs (Intel Xeon).", "HSE06+SOC single point with band energies (4 atoms, 25 k-points, bands at 1 k-point): 35 s on 16 vCPUs (Intel Xeon).", "Together these used 16 vCPU-minutes."]}}